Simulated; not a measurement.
{"formula": "Ba4Te3Se", "space_group": "Pmmm", "property": "band gap", "method": {"name": "HSE06, without phonons or spin–orbit coupling, but for the values that name the coupling", "program": "dft", "known_error": "In our tests on 150 semiconductors to which it gave 1 to 4 eV, HSE06 missed the measured gap by 0.3 eV on average, and was up to about 1 eV too narrow in ionic ones."}, "notes": ["The change that spin–orbit coupling makes to the gap is from HSE06 made self-consistent with it.", "In our tests on 16 gaps under 4 eV, HSE06 with the coupling was 0.2 eV narrower than measured on average, and it can be 1 eV narrower in an ionic crystal.", "Coordinates of k are in the reciprocal axes of the conventional cell."], "values": {"band_gap_eV": 2.33, "gap_type": "direct", "valence_top_at": "Γ", "conduction_bottom_at": "Γ", "least_direct_gap_eV": 2.33, "band_gap_with_spin_orbit_eV": 2.07, "least_direct_gap_with_spin_orbit_eV": 2.07}, "structure": {"cell": {"a": 4.881, "b": 6.93, "c": 9.795}, "sites": [["Ba", "1a", 0, 0, 0], ["Ba", "1c", 0, 0, 0.5], ["Ba", "2t", 0.5, 0.5, 0.2628], ["Te", "1e", 0, 0.5, 0], ["Te", "2s", 0.5, 0, 0.2519], ["Se", "1g", 0, 0.5, 0.5]], "relaxed_in": "r²SCAN+rVV10", "starting_structure": "a calculated one from the Open Quantum Materials Database"}, "ground_state": {"method": "r²SCAN+rVV10", "program": "dft", "energy_above_hull_meV_per_atom": 17, "band_gap_eV": 1.93, "band_gap_with_spin_orbit_eV": 1.69, "magnetic_order": "none"}, "notes_on_the_results": {"notes": ["The conduction bands are as low at the zone-boundary point k = (0.5, 0, 0), to within 0.01 eV."]}, "run_times": {"this_property": ["HSE06 single point with band energies, 2 runs (8 atoms, bands at 1 k-point): 11 s (18 k-points) and 15 s (32 k-points) on 16 vCPUs (AMD EPYC).", "HSE06+SOC single point with band energies (8 atoms, 18 k-points, bands at 1 k-point): 61 s on 16 vCPUs (AMD EPYC).", "Together these used 23 vCPU-minutes."]}}